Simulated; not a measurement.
{"material": "amorphous B₆₉Mg₂₁Si₁₀ oxide", "nominal_atomic_percent": {"B": 28.22, "Mg": 8.59, "O": 59.1, "Si": 4.09}, "how_its_cells_were_made": "The learned potential PET-MAD-S 1.6 cooled 6 melts of about 99 atoms (starting temperature 2800 to 3400 K) at 77 to 94 K/ps, with its pressure corrected to DFT's, to 45% of their starting temperature, and then to 300 K in a few ps. VASP, in r²SCAN+rVV10 without spin, then relaxed each glass's atoms and volume at 0 K. Springs kept the hot anions from pairing. So fast a quench leaves more disorder than a real glass has, and the composition may really crystallise or unmix.", "cell": "Number 2 of 6. One cell's values scatter about the glass's.", "atoms_in_the_cell": {"B": 28, "Mg": 8, "O": 58, "Si": 4}, "structure": {"method": "A learned potential's quench, last relaxed in r²SCAN+rVV10 by our DFT code.", "cubic_cell_side_angstrom": 10.303, "positions_angstrom": {"B": [[3.24, 3.04, 6.35], [3.91, 0.17, 2.06], [1.18, 8.78, 1.07], [2.51, 0.72, 3.92], [6.36, 1.65, 4.37], [1.4, 6.92, 7.78], [4.47, 4.2, 9.78], [5.07, 8.4, 3.08], [7.68, 8.29, 0.46], [4.93, 4.21, 3.29], [5.36, 2.11, 2.14], [7.38, 0.19, 9.67], [8.67, 1.99, 0.48], [9.46, 3.51, 6.18], [3.37, 7.69, 0.09], [0.97, 0.44, 9.9], [9.5, 8.36, 2.41], [0.02, 3.38, 1.59], [3.08, 5.53, 1.21], [9.48, 8.31, 5.73], [10.04, 6.59, 4.02], [8.75, 4.41, 0.15], [7.06, 3.28, 5.89], [1.08, 2.19, 5.25], [1.22, 4.85, 2.87], [3.21, 5.49, 6.91], [6.71, 4.09, 1.67], [3.45, 0.54, 6.25]], "Mg": [[5.85, 1.02, 7.04], [0.12, 0.6, 2.58], [7.29, 6.55, 2.4], [3.14, 2.33, 0.28], [6.47, 2.97, 9.06], [7.51, 9.58, 4.09], [5.88, 6.91, 9.36], [4.14, 8.26, 7.46]], "O": [[0.54, 10.07, 8.78], [6.03, 4.83, 2.64], [0.46, 5.45, 3.83], [1.52, 1.64, 9.97], [6.06, 7.61, 7.47], [2.21, 8.41, 0.26], [1.92, 8.17, 7.49], [5.49, 5.02, 9.52], [8.62, 5.31, 9.37], [6.26, 6.38, 5.18], [4.24, 7.63, 3.88], [8.37, 3.04, 9.98], [6.41, 8.26, 3.17], [0.1, 6.76, 8.1], [4.15, 7.89, 9.34], [9.29, 9.49, 3.29], [8.79, 8.49, 1.19], [10.08, 4.38, 0.72], [9.58, 2.19, 1.57], [0.64, 8.12, 2.11], [9.09, 7.02, 3.12], [7.82, 4.75, 1.27], [4.45, 3.04, 2.83], [3.74, 6.69, 0.98], [4.5, 9.28, 2.19], [10.24, 7.29, 5.19], [0.95, 3.51, 2.57], [4.24, 4.98, 4.18], [2.08, 3.04, 5.6], [4.47, 1.21, 1.33], [4.39, 9.98, 6.81], [2.21, 5.52, 2.25], [0.69, 10.06, 0.82], [1.24, 1.24, 4.23], [10.06, 9.31, 6.43], [6.78, 0.7, 5.23], [2.64, 0.45, 2.57], [10.11, 2.4, 5.66], [3.49, 0.46, 4.76], [6.69, 0.96, 8.83], [8.23, 0.74, 0.34], [6.67, 2.97, 7.11], [7.3, 9.13, 9.7], [2.21, 5.81, 7.78], [8.29, 3.81, 5.56], [6.1, 1.28, 3.07], [3.79, 6.55, 6.2], [8.07, 8.28, 5.66], [8.16, 6.1, 6.99], [3.7, 4.26, 6.79], [3.36, 4.42, 0.43], [2.05, 0.38, 6.68], [6.28, 2.87, 1.27], [3.93, 1.92, 6.61], [4.47, 2.93, 9.35], [6.87, 7.24, 0.65], [9.96, 4.24, 7.23], [6.27, 2.98, 4.75]], "Si": [[4.67, 6.39, 4.82], [7.1, 7.12, 6.38], [9.31, 5.55, 7.95], [1.07, 9.61, 7.34]]}}, "density": {"method": "The volume that VASP's r²SCAN+rVV10 gave after the learned potential's quench.", "known_error": "It was 4% from the measured density (root mean square) in 45 oxide glasses and dense films.", "g_per_cm3": 2.33}, "thermal_conductivity": {"method": "Calculated by the harmonic theory of Allen and Feldman, in r²SCAN+rVV10 without spin, by our plane-wave PAW DFT code. That relaxed the cell's atoms again at its volume, to 0.003 eV/Å, and found its force constants by perturbation theory, at 500 eV and Γ. They were interpolated to 4×4×4 wavevectors, with the long-ranged forces of the Born charges. A mode's diffusivity sums its couplings to the others by the heat flux, and we gave that sum's delta function a Gaussian's standard deviation of 1.9 meV, which is four spacings of the lower half of the modes. The modes have Bose–Einstein statistics, and the structure is frozen at every temperature. Anharmonicity, the long free paths of sound waves, any electrons' heat and a film's interfaces are left out.", "known_error": "It usually reads low, and it failed its check on films. For about 55 bulk oxide glasses at room temperature, it gave a median 0.8 of the measured value, and 0.65 to 1.1 for eight in ten. About a quarter of those were measured as diffusivities, which we multiplied by our own heat capacities. For 19 oxide and nitride films the median was 0.8 too, but that range was 0.5 to 1.6, and it predicted the changes between one laboratory's films no better than assuming none. In–Zn and In–Ga–Zn oxides read 0.45 to 0.75, and no oxide of Hf or Zr could be checked. Other temperatures are nearly unchecked, and the cold values can be much lower still, as Si₃N₄'s was at 100 K.", "cautions": ["Some of these results are doubtful; see the notes after them."], "at_300_k_w_per_m_k": 0.804, "along_x_y_and_z_at_300_k_w_per_m_k": [0.787, 0.871, 0.755], "by_temperature_w_per_m_k": {"100 K": 0.401, "150 K": 0.548, "200 K": 0.655, "250 K": 0.738, "300 K": 0.804, "400 K": 0.905, "500 K": 0.977, "600 K": 1.03}, "notes_on_the_results": {"cautions": ["In this cell, some interpolated modes away from Γ are imaginary, and are left out."]}}, "dielectric_response": {"method": "Perturbation theory in r²SCAN+rVV10 by our DFT code, on a shifted 2×2×2 mesh, with the ions' part from the harmonic modes at Γ. One soft mode can dominate that part in a cell.", "known_error": "These weren't themselves checked against measurements. In 356 oxide cells both constants were a median 2% above those of a method in VASP, whose static constant erred by about 25% against measured oxides. That one was 1.6 to 1.8 times too high for five of nine films with much La or Zr, and only 0.4 to 0.6 of the four highest measured constants, those of Nb₂O₅, SrTa₂O₆, LaLuO₃ and a bismuth borate.", "electronic_dielectric_constant": 2.4, "static_dielectric_constant": 5.17, "mean_born_charges_e": {"B": 2.24, "Mg": 2.05, "O": -1.59, "Si": 3.32}}, "run_times": ["r²SCAN+rVV10 relaxation, perturbation theory with a field and Allen–Feldman sums in our DFT code (98 atoms): 349 s on 16 vCPUs (AMD EPYC)."]}